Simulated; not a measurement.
{"formula": "YAl2Ge2", "space_group": "P-3m1", "property": "electric field gradients and quadrupole couplings", "method": {"name": "r²SCAN", "program": "dft", "known_error": "In our tests on 74 crystals, 83 quadrupole couplings of various elements lay typically 10% from the measured ones, and within 25% four times in five, though small ones can be far off."}, "notes": ["The gradients are for atoms at rest. Vzz is the tensor's principal value of largest size. A coupling is the size of eQVzz/h, for the isotope's tabulated quadrupole moment Q (Stone, IAEA, INDC(NDS)-0833, 2021)."], "caution": "Some of these results are doubtful; see the notes after them.", "values": {"sites": {"Y": {"Vzz_1e21_V_per_m2": -0.82, "asymmetry": 0.0}, "Al": {"Vzz_1e21_V_per_m2": -0.25, "asymmetry": 0.0, "Vzz_axis": "along c (towards a neighbouring Ge)", "isotope": "27Al", "quadrupole_coupling_size_MHz": 0.87, "highest_NQR_line_MHz": 0.261}, "Ge": {"Vzz_1e21_V_per_m2": -1.66, "asymmetry": 0.0, "isotope": "73Ge", "quadrupole_coupling_size_MHz": 7.86, "highest_NQR_line_MHz": 1.31}}}, "structure": {"cell": {"a": 4.228, "c": 6.673}, "sites": [["Y", "1a", 0, 0, 0], ["Al", "2d", "1/3", "2/3", 0.3571], ["Ge", "2d", "1/3", "2/3", 0.7397]], "relaxed_in": "r²SCAN", "starting_structure": "a measured one from the Crystallography Open Database"}, "ground_state": {"method": "r²SCAN", "program": "dft", "energy_above_hull_meV_per_atom": 0, "magnetic_order": "none"}, "notes_on_the_results": {"notes": ["By Löwdin's projections, Al's p orbital along the axis of Vzz holds 0.64 electrons, and the two across it 0.61 each on average. These counts move charge from anions to cations, so they compare only between sites with like neighbours, and to about 0.03 electron. So small an imbalance says little about the gradient.", "At Y and Ge, a coarser mesh of k-points may change the gradient by up to a quarter, or by 0.04 × 10²¹ V/m² where it is small."]}, "run_times": {"this_property": ["r²SCAN single point with electric field gradients (5 atoms, 4,356 k-points): 4 s on 16 vCPUs (AMD EPYC).", "r²SCAN single point with electric field gradients (5 atoms, 2,250 k-points): 7 s on 4 vCPUs (AMD EPYC).", "r²SCAN single point (5 atoms, 972 k-points): 11 s on 4 vCPUs (Intel Xeon).", "Together these used 2.3 vCPU-minutes."]}}